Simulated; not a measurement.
{"formula": "Sr2ReO3N", "space_group": "Cmcm", "property": "band gap", "method": {"name": "HSE06, without phonons or spin–orbit coupling", "program": "dft", "known_error": "In our tests HSE06 left no gap in two magnets that are measured to have one of about 1 eV or more."}, "notes": ["The calculation keeps the crystal's symmetry, so it could miss a gap that needs orbitals or charges to order, or atoms to pair.", "Spin–orbit coupling, which is left out, can open a gap in a partly filled 4d or 5d shell.", "An atomic sphere holds only a third to three quarters of a 4d or 5d ion's spin.", "The remaining notes are on the crystal's structure and ground state.", "Without a U, r²SCAN can turn an insulating oxide or halide with moments into a metal."], "caution": "Some of these results are doubtful; see the notes after them.", "structure": {"cell": {"a": 12.852, "b": 5.514, "c": 5.475}, "sites": [["Sr", "8g", 0.1479, 0.234, 0.25], ["Re", "4c", 0, 0.7249, 0.25], ["O", "4a", 0, 0, 0], ["O", "8g", 0.1617, 0.757, 0.25], ["N", "4b", 0, 0.5, 0]], "relaxed_in": "r²SCAN", "starting_structure": "a guess, made by putting other elements into another crystal's structure, and relaxing or resizing it with learned potentials"}, "values": {"band_gap_eV": 0.0, "sizes_of_the_largest_moments_within_atomic_spheres_μB": {"Re": 0.25}}, "ground_state": {"method": "r²SCAN", "program": "dft", "energy_above_hull_meV_per_atom": 0, "band_gap_eV": 0.0, "band_gap_with_spin_orbit_eV": 0.0, "magnetic_order": "ferromagnetic", "kind_of_order_is_decided_in_this_method": false}, "notes_on_the_results": {"notes": ["Neither spin has a gap at the Fermi level in HSE06.", "HSE06's state is the lower of two that were found with the d or f orbitals filled differently, by 3 meV per atom.", "The remaining notes are on the crystal's structure and ground state.", "The magnetic order is undecided, since the lowest states are too close to rank with confidence. DFT often gives a metal weak moments that the real one lacks, so this one's may not be real."]}, "run_times": {"this_property": ["HSE06 single point with band energies (14 atoms, 90 k-points, bands at 12 k-points, spin-polarised): 68 s on 16 vCPUs (AMD EPYC).", "PBEsol+U single point, 3 runs (14 atoms, 3×3×3 k-mesh, spin-polarised): 8 to 45 s each on 4 vCPUs (AMD EPYC), summing to 72 s.", "PBEsol+U search for the lowest filling of the orbitals (14 atoms, 3×3×3 k-mesh, spin-polarised, light settings): 2.6 min on 4 vCPUs (AMD EPYC).", "PBEsol+U single point (14 atoms, 3×3×3 k-mesh, spin-polarised): 9 s on 4 vCPUs (AMD EPYC).", "HSE06 single point with band energies (14 atoms, 90 k-points, bands at 12 k-points, spin-polarised): 11 min on 16 vCPUs (AMD EPYC).", "Together these used 3.6 vCPU-hours."]}}